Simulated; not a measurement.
{"formula": "BaPt4As6", "space_group": "C2/c", "property": "band gap", "method": {"name": "HSE06, without phonons or spin–orbit coupling, but for the values that name the coupling", "program": "dft", "known_error": "In our tests on nine compounds of Pd, Pt or Ir without moments, none an oxide, fluoride or chloride, HSE06 missed the measured gap by 0.3 eV on average, either way."}, "notes": ["HSE06's band edges were sought on its k-mesh, at points where the ground state's bands lie at or near their edges, and where its own levels pointed to a narrower gap. So a place that symmetry doesn't fix is usually taken from those bands, and is only rough.", "The change that spin–orbit coupling makes to the gap is from HSE06 made self-consistent with it.", "Coordinates of k are in the reciprocal axes of the conventional cell."], "values": {"band_gap_eV": 0.57, "gap_type": "indirect", "valence_top_at": "near k = (0.73, 0, −0.05)", "conduction_bottom_at": "near k = (0.55, 0, 0.02)", "least_direct_gap_eV": 0.65, "least_direct_gap_at": "near k = (0.65, 0, −0.02)", "band_gap_with_spin_orbit_eV": 0.64, "least_direct_gap_with_spin_orbit_eV": 0.71}, "structure": {"cell": {"a": 8.756, "b": 8.383, "c": 12.067, "beta": 90.7}, "sites": [["Ba", "4e", 0, 0.1029, 0.25], ["Pt", "4a", 0, 0, 0], ["Pt", "4b", 0, 0.5, 0], ["Pt", "8f", 0.2144, 0.2071, 0.7503], ["As", "8f", 0.1143, 0.4787, 0.6916], ["As", "8f", 0.1319, 0.2461, 0.9458], ["As", "8f", 0.2496, 0.3722, 0.4447]], "relaxed_in": "r²SCAN", "starting_structure": "a calculated one from the Materials Project"}, "ground_state": {"method": "r²SCAN", "program": "dft", "energy_above_hull_meV_per_atom": 0, "band_gap_eV": 0.39, "band_gap_with_spin_orbit_eV": 0.44, "magnetic_order": "none"}, "notes_on_the_results": {"notes": ["At their nearest, the two edges' k-points lie 0.13 Å⁻¹ apart."]}, "run_times": {"this_property": ["HSE06 single point with band energies (22 atoms, 48 k-points, bands at 7 k-points): 54 s on 32 vCPUs (AMD EPYC).", "HSE06 single point with band energies (22 atoms, 8 k-points, bands at 3 k-points): 49 s on 16 vCPUs (AMD EPYC).", "HSE06+SOC single point with band energies (22 atoms, 8 k-points, bands at 3 k-points): 4.5 min on 32 vCPUs (AMD EPYC).", "Together these used 3.1 vCPU-hours."]}}